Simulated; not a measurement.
{"formula": "BaCo3(P2O7)2", "space_group": "P2_1/c", "property": "relaxed structure and formation energy", "method": {"name": "r²SCAN+U (U = 2.3 eV on Co)", "program": "dft", "known_error": "On oxides and halides with a U in our tests, it missed measured formation enthalpies by 0.03 eV per atom and volumes by 1% on average. Its competing phases and elements may have used any of our builds. Put on one zero, their energies agreed within 0.13 meV per atom in nine of ten, but about one magnetic run in fifty ended in another state."}, "notes": ["A learned potential took the relaxation's first steps, and DFT finished it. No distortion of lower symmetry was looked for, except any that an order of spins or orbitals brings, so the crystal may be unstable against one.", "The hull is built from a list of measured and predicted phases of these elements, in the same method. Most of those were relaxed by a learned potential and then loosely by DFT, which in a few left the potential's cell as it was.", "The energies of the metals with a U, and of O₂, F₂ and Cl₂, each have a shift that is fitted to measured formation enthalpies.", "A label such as Co1 counts that element's sites, in the structure's order.", "The formation energy is relative to bcc Ba, Co's fitted energy, black P (measured enthalpies usually start from red P or else from white P, which lies higher) and O₂'s fitted energy.", "Our list of phases has no other structure of this formula, so none was compared.", "In our tests on oxides, the gap in r²SCAN with a U missed measured ones by 0.5 eV on average, and was about as often too wide as too narrow.", "r²SCAN+U can choose the wrong magnetic order, or give one to a crystal that really has none."], "caution": "Some of these results are doubtful; see the notes after them.", "values": {"formation_energy_eV_per_atom": -2.395, "energy_above_hull_meV_per_atom": 0, "band_gap_eV": 3.63, "gap_is_direct": false, "least_direct_gap_eV": 3.65, "density_g_per_cm3": 4.13, "volume_Å3_per_atom": 12.09, "magnetic_order": "antiferromagnetic", "kind_of_order_is_decided_in_this_method": true, "net_moment_μB_per_formula_unit": 0.0, "dimensions_of_bonding": 3, "is_polar": false, "nearest_neighbours_Å": {"P–O": 1.51, "Co–O": 2.08, "Ba–O": 2.72}, "neighbours": {"Ba": "8 O at 2.72 to 2.81 Å [2 more O at 3.37 Å]", "Co1": "6 O (2 at 2.08, 2 at 2.10 and 2 at 2.13 Å) [CoO₆ octahedron, angles 80 to 100°]", "Co2": "6 O at 2.08 to 2.34 Å [CoO₆ octahedron, uneven bonds, angles 76 to 103°]", "P1 and P2": "4 O at 1.51 to 1.61 Å", "O1, O2 and O5": "1 P at 1.51 to 1.52 Å, 1 Co at 2.08 to 2.10 Å (P–O–Co 123 to 131°) and 1 Ba at 2.72 to 2.81 Å", "O3": "2 P at 1.60 and 1.61 Å (134° apart)", "O4": "1 P at 1.54 Å, 2 Co at 2.13 and 2.34 Å and 1 Ba at 2.77 Å", "O6 and O7": "1 P at 1.53 Å and 2 Co at 2.08 to 2.13 Å"}, "shortest_distances_of_other_pairs_Å": {"Co–Co": 3.24, "Ba–Co": 3.8}, "lowest_mixture_of_other_formulas": [{"formula": "Co2P2O7", "space_group": "P2_1/c", "share_of_atoms": 0.5, "formation_energy_eV_per_atom": -2.133, "structure_is_from": "the Materials Project"}, {"formula": "BaCoP2O7", "space_group": "P-1", "share_of_atoms": 0.5, "formation_energy_eV_per_atom": -2.643, "structure_is_from": "the Materials Project"}], "energy_above_that_mixture_meV_per_atom": -7}, "measured": ["Measured at an unlisted temperature: a = 7.575 Å, b = 7.835 Å, c = 9.634 Å and β = 112.70° (Yang et al., Inorganic Chemistry, 2008; COD 4304775). The relaxed volume is 0.8% larger. In the measured cell, the relaxed fractional coordinates put every atom within 0.04 Å of its measured place.", "Measured: volume 11.99 Å³/atom (293 K, diffraction)."], "structure": {"cell": {"a": 7.598, "b": 7.847, "c": 9.68, "beta": 112.83}, "sites": [["Ba", "2a", 0, 0, 0], ["Co", "2b", 0.5, 0, 0], ["Co", "4e", 0.3158, 0.123, 0.4739], ["P", "4e", 0.1103, 0.0478, 0.6991], ["P", "4e", 0.3996, 0.703, 0.1964], ["O", "4e", 0.0897, 0.5076, 0.8105], ["O", "4e", 0.1265, 0.165, 0.5812], ["O", "4e", 0.1926, 0.6358, 0.1792], ["O", "4e", 0.2343, 0.1106, 0.8586], ["O", "4e", 0.361, 0.6268, 0.6176], ["O", "4e", 0.4784, 0.5765, 0.1149], ["O", "4e", 0.49, 0.2078, 0.134]], "relaxed_in": "r²SCAN+U (U = 2.3 eV on Co)", "before_relaxation": {"source": "a measured one from the Crystallography Open Database", "space_group": "P2_1/c", "cell": {"a": 7.575, "b": 7.835, "c": 9.634, "beta": 112.7}, "sites": [["Ba", "2a", 0, 0, 0], ["Co", "2b", 0.5, 0, 0], ["Co", "4e", 0.3151, 0.1244, 0.4729], ["P", "4e", 0.1099, 0.0502, 0.6985], ["P", "4e", 0.3978, 0.7026, 0.1956], ["O", "4e", 0.0915, 0.512, 0.8124], ["O", "4e", 0.1284, 0.1688, 0.5812], ["O", "4e", 0.1915, 0.6336, 0.1773], ["O", "4e", 0.2342, 0.1111, 0.8581], ["O", "4e", 0.359, 0.6272, 0.616], ["O", "4e", 0.48, 0.5767, 0.1153], ["O", "4e", 0.4937, 0.2082, 0.1346]]}}, "notes_on_the_results": {"notes": ["Through its 8 O, Ba shares edges with 4 Co and 2 P, and corners with 2 Co and 4 P. Through its 6 O, Co1 shares edges with 2 Ba and 2 Co, and corners with 6 P. Through its 6 O, Co2 shares edges with 1 Ba and 2 Co, and corners with 1 Ba and 6 P. Through its 4 O, P1 shares an edge with 1 Ba, and corners with 1 Ba, 4 Co and 1 P (P–O–P 134°). Through its 4 O, P2 shares corners with 1 Ba, 5 Co and 1 P (P–O–P 134°).", "The relaxed crystal is itself among the listed phases, and the Materials Project or the COD lists a sample in its space group.", "Occupations of the d shells' natural orbitals, out of 1 for each spin, with U = 2.3 eV on Co: Co1, majority 1.00 × 3, 0.99 × 2 and minority 1.00, 0.99, 0.11, 0.09, 0.03; Co2, majority 1.00 × 3, 0.99 × 2 and minority 1.00, 0.99, 0.11, 0.08, 0.04.", "The electrons with a U may settle in several states, and this is the lowest that a search found in this cell.", "The band gap is indirect, from the zone-boundary point k = (0.5, 0, 0) to Γ. The least direct gap lies at the zone-boundary point k = (0.5, 0, 0). Here k is in the reciprocal axes of the conventional cell."]}, "run_times": {"relaxation_and_ground_state": ["The learned potential PET-OMat, first guess at the structure, which DFT may not use (44 atoms): 10 s on 4 vCPUs (Intel Xeon).", "r²SCAN+U single point, 28 runs: from 10 s (44 atoms, 3×3×3 k-mesh, light settings) to 4.6 min (44 atoms, 80 k-points, spin-polarised) on 16 vCPUs, summing to 28 min.", "r²SCAN+U search for the lowest filling of the orbitals (44 atoms, 6 k-points, spin-polarised, light settings): 17 min on 4 vCPUs (AMD EPYC).", "r²SCAN+U search for the lowest filling of the orbitals (44 atoms, 6 k-points, spin-polarised, light settings): 55 s on 16 vCPUs (AMD EPYC).", "r²SCAN+U relaxation (44 atoms, 3×3×3 k-mesh, spin-polarised, 6 steps): 41 s on 16 vCPUs (AMD EPYC).", "r²SCAN+U single point with band energies, 3 runs (44 atoms, 80 k-points, spin-polarised): from 92 s (bands at 34 k-points) to 2.5 min (bands at 116 k-points) on 16 vCPUs, summing to 5.6 min.", "Together these used 10 vCPU-hours."]}}